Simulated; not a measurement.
{"formula": "Ca3Pt9GeB2", "space_group": "P-3m1", "property": "optical response and colour of a metal", "method": {"name": "r²SCAN", "program": "dft", "known_error": "In our tests on 21 metals, its reflectance near 633 nm missed the measured one by 4 percentage points in the median, but by 19 to 28 in copper, TiN and AuAl₂, and in an earlier test by 38 in VN."}, "notes": ["The spectrum is that of independent particles, without local fields or spin–orbit coupling. The free electrons' damping isn't calculated, but taken as 0.1 eV. The transitions between bands are smeared by 0.1 eV, and their lifetimes, which would smooth peaks and dips, are left out.", "A reflectance is a flat surface's at normal incidence, and the colour is that of its mirror reflection in daylight. They and ε are means over polarisations. The film is free-standing and has that mean ε, and the sunlight is AM1.5G. The sphere is far smaller than the wavelength, and a value for a range is a mean over photon energy.", "The lowest plasmon is taken as the first energy at which ε₁ rises through zero with an ε₂ under 2, or under 5 if that zero is sharp. The strongest peak of energy loss can lie far higher. Over 8 eV ε₁ often grazes zero, so the plasmon can be many eV wide, and another zero could have counted. Its energy hasn't been tested against measurement."], "values": {"unscreened_plasma_energy_of_free_electrons_eV": 3.6, "least_unscreened_plasma_energy_over_polarisations_eV": 3.48, "polarisation_of_plasmon_and_onset": "none, as they are those of the mean ε", "lowest_plasmon_eV": 12.61, "interband_onset_eV": null, "reflectance_percent": {"450 nm": 53, "550 nm": 62, "633 nm": 58, "650 nm": 58}, "permittivity_at_633_nm": {"ε1": 0.88, "ε2": 27}, "interband_ε2": {"0.5 eV": 39, "0.75 eV": 27, "1 eV": 29, "1.25 eV": 23, "1.5 eV": 25, "2 eV": 27, "3 eV": 10, "5 eV": 5.6}, "colour_CIELAB": {"L*": 82, "a*": -5, "b*": 6, "C*": 8}, "sunlight_absorbed_by_an_opaque_piece_percent": 43, "daylight_through_a_10_nm_film_percent": 19, "width_of_hyperbolic_range_eV": 0.0, "absorption_of_a_small_sphere_in_water_um2_per_um3": {"400 to 700 nm": 17, "700 to 1350 nm": 4.7}, "mean_interband_ε2_from_800_to_2500_nm": 27}, "structure": {"cell": {"a": 5.722, "c": 9.029}, "sites": [["Ca", "1a", 0, 0, 0], ["Ca", "2d", "1/3", "2/3", 0.3956], ["Pt", "3e", 0.5, 0, 0], ["Pt", "6i", 0.1626, 0.8374, 0.7137], ["Ge", "1b", 0, 0, 0.5], ["B", "2d", "1/3", "2/3", 0.8488]], "relaxed_in": "r²SCAN", "starting_structure": "a calculated one from the Alexandria database"}, "ground_state": {"method": "r²SCAN", "program": "dft", "energy_above_hull_meV_per_atom": 78, "magnetic_order": "none"}, "notes_on_the_results": {"notes": ["The free electrons' plasma energy is 3.60 eV (3.5 across c and 3.8 along c). The mean ε₁ first rises through zero at 0.78 eV, but with an ε₂ of 30 that is too damped to count as a plasmon. The lowest zero that is sharp, or has little loss, is the plasmon at 12.61 eV.", "The mean ε₂ of the transitions between bands is already over 1 at 0.3 eV, the lowest energy that is looked at, so no onset is given. A clear window, in which it stays under 1 just above the plasmon, is looked for only where the plasmon lies under 5 eV.", "At 633 nm, by axis, ε is 3.5 + 28i across c and −4.3 + 26i along c. Depending on the polarisation, it reflects 57% across c and 61% along c, a contrast of 4 points.", "The absorption of a small sphere of it in water has no strong, clear peak between 0.5 and 5 eV, but rises to 66 μm² per μm³ by 5 eV. The sphere's plasmon needs ε₁ near −3.5 and a small ε₂.", "From 4.15 eV to 4.79 eV, ε₁ is negative for one polarisation and positive for another, and that is the widest of several such stretches. But to count as hyperbolic it has to be larger in size than ε₂ in both, and no such range is 0.05 eV wide. Within that stretch it comes nearest at 4.67 eV, where ε is 0.44 + 6.5i across c and −0.35 + 4.9i along c."]}, "run_times": {"this_property": ["r²SCAN single point with independent-particle optics (15 atoms, 288 k-points, 243 bands, k·p interpolation between the k-points): 1.9 min on 4 vCPUs (AMD EPYC)."]}}